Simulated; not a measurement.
{"formula": "La3Au2", "space_group": "C2/m", "property": "electric field gradients and quadrupole couplings", "method": {"name": "r²SCAN", "program": "dft", "known_error": "These runs use the DFT code's usual PAW data, as the ground state did."}, "notes": ["The gradients are for atoms at rest. Vzz is the tensor's principal value of largest size. A coupling is the size of eQVzz/h, for the isotope's tabulated quadrupole moment Q (Stone, IAEA, INDC(NDS)-0833, 2021). A site's number counts its element's sites in the structure's order.", "Spin–orbit coupling is left out, which can move the gradients at and beside Au. In our tests it moved some heavy elements' by next to nothing, and Bi's in Bi₂Se₃ by over half.", "The gradients are those of the magnetic state, whose order, uneven filling of the orbitals or slight distortion can give a site a gradient or an asymmetry that the structure's symmetry forbids. Where it makes a site's atoms differ, the largest is given. An NQR line leaves out the hyperfine field of that order, which would split it."], "caution": "Some of these results are doubtful; see the notes after them.", "structure": {"cell": {"a": 12.42, "b": 4.068, "c": 7.304, "beta": 123.52}, "sites": [["La", "2a", 0, 0, 0], ["La", "4i", 0.1942, 0, 0.7002], ["Au", "4i", 0.486, 0, 0.6858]], "relaxed_in": "r²SCAN", "starting_structure": "a calculated one from the Alexandria database"}, "values": {"sites": {"La1": {"Vzz_1e21_V_per_m2": 15.5, "asymmetry": 0.29, "isotope": "139La", "quadrupole_coupling_size_MHz": 77.0, "highest_NQR_line_MHz": 16.4}, "La2": {"Vzz_1e21_V_per_m2": 3.29, "asymmetry": 0.73, "isotope": "139La", "quadrupole_coupling_size_MHz": 16.4, "highest_NQR_line_MHz": 3.31}, "Au": {"Vzz_1e21_V_per_m2": 29.4, "asymmetry": 0.5, "Vzz_axis": "along b", "isotope": "197Au", "quadrupole_coupling_size_MHz": 389, "highest_NQR_line_MHz": 203}}}, "ground_state": {"method": "r²SCAN", "program": "dft", "energy_above_hull_meV_per_atom": 78, "magnetic_order": "antiferromagnetic"}, "notes_on_the_results": {"notes": ["The gradient at Au is less sure than the known error says. Those of linear gold(I) were 11 to 38% too small, and those of square-planar gold(III) up to 1.9 mm/s off, most of all where the measured one is near zero.", "At La1 and La2, a coarser mesh of k-points may change the gradient by up to a quarter, or by 0.04 × 10²¹ V/m² where it is small.", "The remaining notes are on the crystal's structure and ground state.", "Another structure of this formula, one built by analogy with a form of Y₃Au₂, in space group P4/mbm, lies 42 meV per atom below the crystal.", "Only some starts reach its moments, and DFT often gives such a metal moments that the real one lacks, so this one's may not be real."]}, "run_times": {"this_property": ["r²SCAN single point with electric field gradients (5 atoms, 2,673 k-points, spin-polarised): 7.7 min on 16 vCPUs (Intel Xeon).", "r²SCAN single point with electric field gradients on a coarser k-mesh as a check (5 atoms, 1,323 k-points, spin-polarised): 91 s on 16 vCPUs (Intel Xeon).", "Together these used 2.4 vCPU-hours."]}}